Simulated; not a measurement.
{"formula": "HgRuF6", "space_group": "P-1", "property": "magnetic ordering temperature, exchange couplings and magnons", "method": {"name": "r²SCAN fit to collinear orders' energies, with a classical Monte Carlo", "program": "The DFT code and UppASD 6.0.2", "known_error": "On insulators in our tests, it came within a quarter of the measured ordering temperature for 8 of 17, and was mostly too high."}, "notes": ["These values belong to the calculated collinear order, which may well not be the real one, and another order would have others.", "The couplings are from the energies of collinear orders, with the relaxed crystal held. 36 runs were made, in cells of up to 32 atoms. The k-meshes have 40 to 96 points.", "The Curie–Weiss temperature is much rougher than an ordering temperature, and can have the wrong sign where couplings compete.", "A coupling's neighbours are the number of such pairs that an atom of its first site has, on average.", "With the same couplings, quantum spins S would have mean-field and Curie–Weiss temperatures (S + 1)/S times as large as these classical ones.", "The values leave out spin–orbit coupling.", "The remaining notes are on the crystal's structure and ground state.", "The magnetic orders were compared without spin–orbit coupling, which is strong on Ru, and can change which is lowest.", "r²SCAN can choose the wrong magnetic order, or give one to a crystal that really has none."], "caution": "Some of these results are doubtful; see the notes after them.", "structure": {"cell": {"a": 4.955, "b": 5.223, "c": 5.744, "alpha": 93.22, "beta": 113.94, "gamma": 117.66}, "sites": [["Hg", "1a", 0, 0, 0], ["Ru", "1g", 0, 0.5, 0.5], ["F", "2i", 0.1622, 0.2926, 0.7193], ["F", "2i", 0.1809, 0.438, 0.2732], ["F", "2i", 0.4351, 0.8791, 0.7369]], "relaxed_in": "r²SCAN", "starting_structure": "a calculated one, made by putting other elements into a structure from the Materials Project or the Crystallography Open Database and relaxing it with the learned potential PET-OMat"}, "values": {"curie_temperature_K": 7.0, "mean_field_temperature_K": 10, "curie_weiss_temperature_K": 10, "model_keeps_the_order": true, "magnon_bandwidth_meV": 4.9, "spin_wave_stiffness_meV_Å2": 11, "exchange_stiffness_pJ_per_m": 0.08, "mean_spins_with_what_they_induce_μB": {"Ru": 2.0}, "chief_couplings": [{"pair": "Ru–Ru", "distance_Å": 4.95, "neighbours": 2, "J_meV": 0.1}, {"pair": "Ru–Ru", "distance_Å": 5.22, "neighbours": 2, "J_meV": 0.09}, {"pair": "Ru–Ru", "distance_Å": 5.27, "neighbours": 2, "J_meV": 0.06}, {"pair": "Ru–Ru", "distance_Å": 5.74, "neighbours": 2, "J_meV": 0.8}, {"pair": "Ru–Ru", "distance_Å": 5.86, "neighbours": 2, "J_meV": 0.23}, {"pair": "Ru–Ru", "distance_Å": 8.71, "neighbours": 2, "J_meV": 0.03}]}, "ground_state": {"method": "r²SCAN", "program": "dft", "energy_above_hull_meV_per_atom": 0, "magnetic_order": "ferromagnetic", "kind_of_order_is_decided_in_this_method": false}, "notes_on_the_results": {"notes": ["They are fitted to E = −Σ J e·e over pairs of unit vectors, so a positive J favours parallel spins. There are 15 couplings, out to 9.3 Å, which take in those of longer bonds. Of the couplings, 9 are too small to tell from none, and taken as none. The fit misses the energies by 0.03 meV per spin, where those energies span 2.5 meV per spin. With only 7 of the couplings it misses by 0.03, so the others may be standing in for something else, and the results are rough.", "All of one atom's couplings add up to: Ru +2.62 meV.", "In the model this order is stable against every small turn, so no spiral, canting or other order lies lower.", "The magnons are from linear spin-wave theory without anisotropy. Their stiffness is the geometric mean of three principal values that run from 5.2 to 30 meV Å².", "The remaining notes are on the crystal's structure and ground state.", "The crystal's relaxation began in space group R-3 with 8 atoms in the primitive cell, and didn't keep that symmetry.", "The magnetic order is undecided, since the lowest states are too close to rank with confidence.", "Without a U, the gap in r²SCAN of a compound with moments on an open d shell can be several times too narrow."]}, "run_times": {"this_property": ["r²SCAN single point, 36 runs (spin-polarised): from 6 s (16 atoms, 80 k-points) to 68 s (32 atoms, 48 k-points) on 16 vCPUs, summing to 17 min.", "UppASD, classical Heisenberg Monte Carlo temperature scan with the model's ground state and spin waves (1 spin and 6 couplings per cell, supercells of some thousands of spins): 25 s on 16 vCPUs (AMD EPYC).", "Together these used 4.6 vCPU-hours."]}}